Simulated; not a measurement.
{"formula": "Y4PtAsTe2", "space_group": "P2/m", "property": "electric field gradients and quadrupole couplings", "method": {"name": "r²SCAN+rVV10", "program": "dft", "known_error": "In our tests on 74 crystals, 83 quadrupole couplings of various elements lay typically 10% from the measured ones, and within 25% four times in five, though small ones can be far off."}, "notes": ["The gradients are for atoms at rest. Vzz is the tensor's principal value of largest size. A coupling is the size of eQVzz/h, for the isotope's tabulated quadrupole moment Q (Stone, IAEA, INDC(NDS)-0833, 2021). A site's number counts its element's sites in the structure's order.", "Spin–orbit coupling is left out, which can move the gradients at and beside Pt and Te. In our tests it moved some heavy elements' by next to nothing, and Bi's in Bi₂Se₃ by over half."], "caution": "Some of these results are doubtful; see the notes after them.", "structure": {"cell": {"a": 7.34, "b": 4.16, "c": 7.459, "beta": 109.2}, "sites": [["Y", "2m", 0.2586, 0, 0.78], ["Y", "2n", 0.2291, 0.5, 0.2108], ["Pt", "1a", 0, 0, 0], ["As", "1e", 0.5, 0.5, 0], ["Te", "1f", 0, 0.5, 0.5], ["Te", "1g", 0.5, 0, 0.5]], "relaxed_in": "r²SCAN+rVV10", "starting_structure": "a calculated one from the Alexandria database"}, "values": {"sites": {"Y1": {"Vzz_1e21_V_per_m2": -1.13, "asymmetry": 0.08}, "Y2": {"Vzz_1e21_V_per_m2": 1.43, "asymmetry": 0.24}, "Pt": {"Vzz_1e21_V_per_m2": null}, "As": {"Vzz_1e21_V_per_m2": 0.99, "asymmetry": 0.04, "Vzz_axis": "at 62° to its shortest bond (to Y)", "isotope": "75As", "quadrupole_coupling_size_MHz": 7.42, "highest_NQR_line_MHz": 3.71}, "Te1": {"Vzz_1e21_V_per_m2": 2.12, "asymmetry": 0.07}, "Te2": {"Vzz_1e21_V_per_m2": -4.82, "asymmetry": 0.97}}}, "ground_state": {"method": "r²SCAN+rVV10", "program": "dft", "energy_above_hull_meV_per_atom": 64, "magnetic_order": "none"}, "notes_on_the_results": {"notes": ["In 10²¹ V/m², Vzz comes out as −25.8 (asymmetry 0.30) at Pt. That isn't given as a value, since it's what is left of large parts that cancel, on which our codes have disagreed.", "By Löwdin's projections, As's p orbital along the axis of Vzz holds 1.39 electrons, and the two across it 1.36 each on average. These counts move charge from anions to cations, so they compare only between sites with like neighbours, and to about 0.03 electron. In our tests an imbalance of under 0.2 electron followed the gradient poorly.", "At Y1, Y2, Te1 and Te2, a coarser mesh of k-points may change the gradient by up to a quarter, or by 0.04 × 10²¹ V/m² where it is small.", "Where the asymmetry is near 1, Vzz's sign and axis say little."]}, "run_times": {"this_property": ["r²SCAN+rVV10 single point with electric field gradients, 2 runs (8 atoms): 22 s (864 k-points) and 36 s (1,760 k-points) on 16 vCPUs (AMD EPYC).", "r²SCAN+rVV10 single point (8 atoms, 384 k-points): 18 s on 16 vCPUs (AMD EPYC).", "Together these used 20 vCPU-minutes."]}}